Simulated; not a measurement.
{"formula": "MgTi2(PO4)3", "space_group": "R-3c", "property": "magnetic ground state among collinear orders", "method": {"name": "r²SCAN+U (U = 1.4 eV on Ti)", "program": "dft", "known_error": "On oxides and halides with a U in our tests, it told rightly whether a magnet has a net moment or is an antiferromagnet in 158 of 184, missed measured ordered moments by 0.3 μB on average, and gave an order to 10 of 11 that really have none. Its competing phases and elements may have used one too. Put on one zero, their energies agreed within 0.13 meV per atom in nine of ten, but about one magnetic run in fifty ended in another state."}, "notes": ["The moments are spins alone, and a site's is that within a sphere whose radius is about 0.4 of its atom's shortest bond.", "A U can give moments to a compound with one d electron that really has none, as it does the metal SrVO₃, and VO₂, whose ions really pair."], "caution": "Some of these results are doubtful; see the notes after them.", "structure": {"cell": {"a": 8.599, "c": 20.505}, "sites": [["Mg", "6b", 0, 0, 0], ["Ti", "12c", 0, 0, 0.144], ["P", "18e", 0.2962, 0, 0.25], ["O", "36f", 0.0086, 0.1984, 0.3107], ["O", "36f", 0.0165, 0.1828, 0.9252]], "relaxed_in": "r²SCAN+U (U = 1.4 eV on Ti)", "starting_structure": "a calculated one from the Materials Project"}, "values": {"magnetic_order": "ferromagnetic", "kind_of_order_is_decided_in_this_method": false, "net_moment_μB_per_formula_unit": 1.0, "magnetisation_T": 0.053, "site_moments_μB": {"Ti": 0.37}, "list_of_orders": [{"order": "parallel spins", "energy_meV_per_magnetic_atom": 0}, {"order": "spins opposed in none of the Ti–Ti pairs at 4.35 Å and 2/3 at 5.05 Å", "energy_meV_per_magnetic_atom": 0.4}, {"order": "spins opposed in none of the Ti–Ti pairs at 4.35 Å and 1/3 at 5.05 Å", "energy_meV_per_magnetic_atom": 0.4}, {"order": "spins opposed in none of the Ti–Ti pairs at 4.35 Å and all at 5.05 Å", "energy_meV_per_magnetic_atom": 0.4}, {"order": "spins opposed in all of the Ti–Ti pairs at 4.35 Å and none at 5.05 Å", "energy_meV_per_magnetic_atom": 75}]}, "ground_state": {"method": "r²SCAN+U", "program": "dft", "energy_above_hull_meV_per_atom": 11}, "notes_on_the_results": {"notes": ["By their coarse meshes of k-points, the list's energies can be several meV off.", "The magnetic order is undecided, since the lowest states are too close to rank with confidence. One of them has opposed spins and no net moment, and the values are for another.", "This is the lowest state found from 14 collinear starts. The list's distances and energies, per Ti, are from rougher runs with fewer k-points, on the structure relaxed from parallel spins. The gap depends on the order: in r²SCAN+U and on the same k-points, another state, with opposed spins and no net moment, has a gap that is 0.05 eV wider. In the rougher runs, an opposed order at +0.4 meV per Ti has a gap in r²SCAN+U that is 0.11 eV wider than parallel spins'. The list leaves out further states, from +0.5 up.", "The electrons with a U may settle in several states, and this is the lowest that a search found in this cell."]}}